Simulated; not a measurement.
{"formula": "C8H18F6O6P2S2", "space_group": "R-3m", "property": "relaxed structure and formation energy", "method": {"name": "r²SCAN+rVV10", "program": "dft", "known_error": "On molecular and organic crystals with hydrogen in our tests, none with a Hubbard U, it put 14 formation energies 0.1 eV per atom below their measured enthalpies, and made volumes 5% too small, on average. Its competing phases and elements may have used any of our builds. Put on one zero, their energies agreed within 0.13 meV per atom in nine of ten, but about one magnetic run in fifty ended in another state."}, "notes": ["A learned potential took the relaxation's first steps, and DFT finished it. No distortion of lower symmetry was looked for, except any that an order of spins or orbitals brings, so the crystal may be unstable against one.", "The hull is built from a list of measured and predicted phases of these elements, in the same method. Most of those were relaxed by a learned potential and then loosely by DFT, which in a few left the potential's cell as it was.", "The formation energy leaves out zero-point energy, which matters with so much hydrogen.", "The cohesive energy is relative to free atoms, and not to free molecules.", "An organic compound can lie far above the hull and still keep, since its bonds change only over high barriers.", "The groups are judged by their atoms' distances, and leave out bonds to metals.", "A label such as C1 counts that element's sites, in the structure's order.", "Our list of phases has no other structure of this formula, so none was compared.", "In a crystal of molecules, the gap in r²SCAN+rVV10 was typically 35 to 45% narrower than by G₀W₀ in our tests."], "structure": {"cell": {"a": 9.056, "c": 17.493}, "sites": [["C", "6c", 0, 0, 0.104], ["C", "18h", 0.1086, 0.8914, 0.5923], ["H", "18h", 0.1094, 0.8906, 0.6548], ["H", "36i", 0.0401, 0.2793, 0.5712], ["P", "6c", 0, 0, 0.437], ["O", "18h", 0.0901, 0.9099, 0.2285], ["S", "6c", 0, 0, 0.2092], ["F", "18h", 0.0798, 0.9202, 0.9233]], "relaxed_in": "r²SCAN+rVV10", "before_relaxation": {"source": "a measured one from the Crystallography Open Database", "space_group": "R-3m", "cell": {"a": 9.228, "c": 17.826}, "sites": [["C", "6c", 0, 0, 0.1081], ["C", "18h", 0.1067, 0.8933, 0.591], ["H", "18h", 0.1094, 0.8906, 0.6487], ["H", "36i", 0.0504, 0.2717, 0.5721], ["P", "6c", 0, 0, 0.4383], ["O", "18h", 0.0876, 0.9124, 0.229], ["S", "6c", 0, 0, 0.2102], ["F", "18h", 0.0779, 0.9221, 0.9189]]}}, "values": {"formation_energy_eV_per_atom": -0.766, "energy_above_hull_meV_per_atom": 279, "cohesive_energy_eV_per_atom": 4.08, "band_gap_eV": 5.59, "gap_is_direct": false, "least_direct_gap_eV": 5.64, "density_g_per_cm3": 1.81, "volume_Å3_per_atom": 9.86, "magnetic_order": "none", "covalent_groups_of_non_metals_per_formula_unit": {"CF3O3S": 2, "C6H18P2": 1}, "dimensions_of_bonding": 0, "is_polar": false, "nearest_neighbours_Å": {"C–H": 1.09, "C–F": 1.34, "O–S": 1.45, "C–P": 1.78}, "neighbours": {"C1": "3 F at 1.34 Å and 1 S at 1.84 Å", "C2": "3 H at 1.09 Å and 1 P at 1.78 Å", "H1 and H2": "1 C at 1.09 Å", "P": "3 C at 1.78 Å and 1 P at 2.20 Å", "O": "1 S at 1.45 Å", "S": "3 O at 1.45 Å and 1 C at 1.84 Å", "F": "1 C at 1.34 Å"}, "lowest_mixture_of_other_formulas": [{"formula": "CH4", "space_group": "I-43m", "share_of_atoms": 0.298, "formation_energy_eV_per_atom": -0.258, "structure_is_from": "the Materials Project"}, {"formula": "(H3O)PF6", "space_group": "P-1", "share_of_atoms": 0.248, "formation_energy_eV_per_atom": -2.203, "structure_is_by_analogy": true}, {"formula": "(H3PO4)2·H2O", "space_group": "P2_1/c", "share_of_atoms": 0.238, "formation_energy_eV_per_atom": -1.559, "structure_is_from": "the Materials Project"}, {"formula": "C", "share_of_atoms": 0.131}, {"formula": "S", "share_of_atoms": 0.048}, {"formula": "(H3O)F", "space_group": "Pnma", "share_of_atoms": 0.038, "formation_energy_eV_per_atom": -1.363, "structure_is_from": "the Materials Project"}], "energy_above_that_mixture_meV_per_atom": 279}, "measured": ["Measured at 213 K: a = 9.228 Å and c = 17.826 Å (Journal of the American Chemical Society, 2007; COD 4111353). The relaxed volume is 5.5% smaller. In the measured cell, the relaxed fractional coordinates put every atom but H within 0.09 Å of its measured place, and every H within 0.15 Å. A measured place of H is often rough, above all where it was found with X-rays, which hardly see H and put it too near the atom that it is bonded to.", "Measured: volume 10.43 Å³/atom (213 K, diffraction)."], "notes_on_the_results": {"notes": ["Its volume ends 5% smaller than in the measured structure from which it began. The calculation leaves out thermal and zero-point expansion.", "The strongest bonds, judged by their lengths, form separate C₆H₁₈P₂ and CF₃SO₃ groups, and the shortest contact between those is H–O at 2.42 Å. Between atoms other than H it is F–F at 2.96 Å.", "The formation energy is relative to graphite, H₂ molecules, black P (measured enthalpies usually start from red P or else from white P, which lies higher), O₂ molecules, orthorhombic S₈ and F₂ molecules.", "No moments survive from a start with parallel spins.", "The band gap is indirect, from the zone-boundary point k = (0, 0, 1.5) to the zone-boundary point k = (0.5, 0, 0.5). The least direct gap lies at the zone-boundary point k = (0.5, 0, 0.5). Here k is in the reciprocal axes of the conventional cell."]}, "run_times": {"relaxation_and_ground_state": ["The learned potential PET-MAD, first guess at the structure, which DFT may not use (42 atoms): 22 s on 4 vCPUs (AMD EPYC).", "r²SCAN+rVV10 single point (42 atoms, 3×3×3 k-mesh, spin-polarised): 8 s on 16 vCPUs (AMD EPYC).", "r²SCAN+rVV10 relaxation, 2 runs (42 atoms): 12 s (5×5×5 k-mesh, 2 steps) and 16 s (3×3×3 k-mesh, 11 steps) on 16 vCPUs (AMD EPYC).", "r²SCAN+rVV10 single point with band energies, 3 runs (42 atoms, 3×3×3 k-mesh): from 6 s (bands at 27 k-points) to 11 s (bands at 44 k-points) on 16 vCPUs (AMD EPYC), summing to 25 s.", "Together these used 18 vCPU-minutes."]}}